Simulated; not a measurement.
{"formula": "ScZrZn3", "space_group": "Cmcm", "property": "relaxed structure and formation energy", "method": {"name": "r²SCAN", "program": "dft", "known_error": "On alloys and other crystals with few anions or none in our tests, it missed measured formation enthalpies by 0.05 eV per atom and volumes by 1.5% on average. Its competing phases and elements may have used any of our builds. Put on one zero, their energies agreed within 0.13 meV per atom in nine of ten, but about one magnetic run in fifty ended in another state."}, "notes": ["A learned potential took the relaxation's first steps, and DFT finished it. No distortion of lower symmetry was looked for, except any that an order of spins or orbitals brings, so the crystal may be unstable against one.", "The hull is built from a list of measured and predicted phases of these elements, in the same method. Most of those were relaxed by a learned potential and then loosely by DFT, which in a few left the potential's cell as it was.", "In our tests the cohesive energies of 22 transition metals missed by 0.4 eV per atom on average, and a compound carries its elements' errors in proportion.", "The states at the Fermi level are averaged over about 0.1 eV.", "A label such as Zn1 counts that element's sites, in the structure's order.", "The formation energy is relative to hcp Sc (ferromagnetic in r²SCAN, unlike the real metal; the moments lower that metal by about 40 meV per Sc atom), ω-Zr (lower in r²SCAN than its usual form) and hcp Zn.", "Our list of phases has no other structure of this formula, so none was compared."], "caution": "Some of these results are doubtful; see the notes after them.", "values": {"formation_energy_eV_per_atom": -0.338, "energy_above_hull_meV_per_atom": 50, "cohesive_energy_eV_per_atom": 3.16, "band_gap_eV": 0.0, "states_at_fermi_level_per_eV_per_atom": 0.74, "unenhanced_sommerfeld_coefficient_mJ_per_K2_per_mol_of_atoms": 1.75, "density_g_per_cm3": 6.2, "volume_Å3_per_atom": 17.81, "magnetic_order": "antiferromagnetic", "kind_of_order_is_decided_in_this_method": false, "net_moment_μB_per_formula_unit": 0.0, "dimensions_of_bonding": 3, "is_polar": false, "nearest_neighbours_Å": {"Zn–Zn": 2.45, "Sc–Zn": 2.85, "Zr–Zn": 2.94}, "neighbours": {"Sc": "7 Zn (2 at 2.85, 4 at 2.86 and 1 at 2.97 Å) and 6 Sc (2 at 3.26 and 4 at 3.35 Å)", "Zr": "12 Zn at 2.94 to 3.04 Å and 2 Zr at 3.26 Å", "Zn1": "4 Zn (2 at 2.53 and 2 at 3.26 Å, the nearest two 115° apart), 5 Sc (4 at 2.86 and 1 at 2.97 Å) and 2 Zr at 3.04 Å", "Zn2": "3 Zn (2 at 2.45 and 1 at 2.46 Å) and 6 Zr (2 at 2.95 and 4 at 2.97 Å)", "Zn3": "3 Zn (1 at 2.46 and 2 at 2.53 Å), 2 Sc at 2.85 Å and 4 Zr at 2.94 Å"}, "lowest_mixture_of_other_formulas": [{"formula": "ZrZn2", "space_group": "Fd-3m", "share_of_atoms": 0.6, "formation_energy_eV_per_atom": -0.374, "structure_is_from": "the Materials Project"}, {"formula": "ScZn", "space_group": "Pm-3m", "share_of_atoms": 0.4, "formation_energy_eV_per_atom": -0.407, "structure_is_from": "the Materials Project"}], "energy_above_that_mixture_meV_per_atom": 50}, "structure": {"cell": {"a": 3.263, "b": 25.576, "c": 4.268}, "sites": [["Sc", "4c", 0, 0.2109, 0.25], ["Zr", "4c", 0, 0.9273, 0.25], ["Zn", "4c", 0, 0.3269, 0.25], ["Zn", "4c", 0, 0.5236, 0.25], ["Zn", "4c", 0, 0.6196, 0.25]], "relaxed_in": "r²SCAN", "before_relaxation": {"source": "a calculated one from the Alexandria database", "space_group": "Cmcm", "cell": {"a": 3.245, "b": 25.84, "c": 4.331}, "sites": [["Sc", "4c", 0, 0.2122, 0.25], ["Zr", "4c", 0, 0.9269, 0.25], ["Zn", "4c", 0, 0.3261, 0.25], ["Zn", "4c", 0, 0.5237, 0.25], ["Zn", "4c", 0, 0.6203, 0.25]]}}, "notes_on_the_results": {"notes": ["The magnetic order is undecided, since the lowest states are too close to rank with confidence. DFT often gives a metal weak moments that the real one lacks, so this one's may not be real."]}, "run_times": {"relaxation_and_ground_state": ["The learned potential PET-MAD, first guess at the structure, which DFT may not use (10 atoms): 13 s on 4 vCPUs (AMD EPYC).", "r²SCAN single point, 4 runs (10 atoms): from 15 s (336 k-points, light settings) to 30 s (540 k-points) on 4 vCPUs (Intel Xeon), summing to 93 s.", "r²SCAN single point, 15 runs (spin-polarised): from 10 s (10 atoms, 320 k-points, light settings) to 2.6 min (20 atoms, 168 k-points, light settings) on 16 vCPUs, summing to 10 min.", "r²SCAN relaxation, 2 runs (10 atoms, 4 steps): 17 s (405 k-points) and 49 s (540 k-points, spin-polarised) on 16 vCPUs (Intel Xeon).", "r²SCAN single point with band energies (20 atoms, 360 k-points, bands at 134 k-points, spin-polarised): 83 s on 16 vCPUs (AMD EPYC).", "Together these used 3.6 vCPU-hours."]}}